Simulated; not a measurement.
{"formula": "RhPaTe2", "space_group": "P2_1/m", "property": "electric field gradients and quadrupole couplings", "method": {"name": "r²SCAN+rVV10", "program": "dft", "known_error": "In our tests on 74 crystals, 83 quadrupole couplings of various elements lay typically 10% from the measured ones, and within 25% four times in five, though small ones can be far off."}, "notes": ["The gradients are for atoms at rest. Vzz is the tensor's principal value of largest size. A site's number counts its element's sites in the structure's order.", "Spin–orbit coupling is left out, which can move the gradients at and beside Pa and Te. In our tests it moved some heavy elements' by next to nothing, and Bi's in Bi₂Se₃ by over half.", "The remaining notes are on the crystal's structure and ground state.", "Few compounds of Pa have been made, so a missing competing phase is likelier than usual."], "caution": "Some of these results are doubtful; see the notes after them.", "values": {"sites": {"Rh": {"Vzz_1e21_V_per_m2": 22.4, "asymmetry": 0.25, "Vzz_axis": "along b"}, "Pa": {"Vzz_1e21_V_per_m2": null}, "Te1": {"Vzz_1e21_V_per_m2": 28.0, "asymmetry": 0.12}, "Te2": {"Vzz_1e21_V_per_m2": 22.8, "asymmetry": 0.58}}}, "structure": {"cell": {"a": 4.066, "b": 7.382, "c": 7.74, "beta": 87.95}, "sites": [["Rh", "2e", 0.4402, 0.25, 0.8898], ["Pa", "2a", 0, 0, 0], ["Te", "2e", 0.5334, 0.25, 0.2293], ["Te", "2e", 0.9556, 0.25, 0.6607]], "relaxed_in": "r²SCAN+rVV10", "starting_structure": "a calculated one from the Open Quantum Materials Database"}, "ground_state": {"method": "r²SCAN+rVV10", "program": "dft", "energy_above_hull_meV_per_atom": 33, "magnetic_order": "none"}, "notes_on_the_results": {"notes": ["In 10²¹ V/m², Vzz comes out as −29.6 (asymmetry 0.87) at Pa. That isn't given as a value, since the f shell may be partly filled, and this calculation can't be relied on for which of its orbitals are filled.", "By Löwdin's projections, Rh's d orbitals hold 8.22 electrons, and dxy + dx²−y² − (dxz + dyz)/2 − dz² is −0.06, with z along the axis of Vzz. These counts move charge from anions to cations, so they compare only between sites with like neighbours, and to about 0.03 electron. A positive imbalance makes Vzz more positive, but uneven p orbitals, which aren't counted, often outweigh it.", "Where the asymmetry is near 1, Vzz's sign and axis say little.", "The remaining notes are on the crystal's structure and ground state.", "In r²SCAN+rVV10, a gap as narrow as this crystal's is often half the real one, or less."]}, "run_times": {"this_property": ["r²SCAN+rVV10 single point with electric field gradients (8 atoms, 168 k-points): 64 s on 4 vCPUs (Intel Xeon).", "r²SCAN+rVV10 single point (8 atoms, 168 k-points): 59 s on 4 vCPUs (Intel Xeon).", "Together these used 8.2 vCPU-minutes."]}}